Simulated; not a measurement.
{"defect": "a vacancy of O", "place": "3.0 Å into the amorphous HfO₂ from interface 1, amorphous HfO₂ under amorphous Al₂O₃", "stack": "amorphous HfO₂ on amorphous Al₂O₃", "series": ["the O vacancy in a stack of amorphous HfO₂ on amorphous Al₂O₃, by its depth at interface 1, amorphous HfO₂ under amorphous Al₂O₃"], "model": "The clean cell has 250 atoms and is 11.0 × 11.0 Å in the plane. It repeats 12 Å of amorphous HfO₂ and 11 Å of amorphous Al₂O₃, with no vacuum. The periodic stack has 12 Å of amorphous HfO₂ and 11 Å of amorphous Al₂O₃, with two abrupt interfaces and no hydrogen. Both glasses were melted and quenched together, with walls to keep their cations from mixing, on the learned potential NEP89, and then annealed on the learned potential PET-MAD, while a restraint kept the layers from polarising along the normal. This one was chosen from 8 that r²SCAN relaxed, by their energies, gaps, built-in fields and odd coordinations. r²SCAN aged it by keeping whichever of 210 local disturbances lowered it, and relaxed its atoms and its period at a fixed area. It is one model of many possible local structures.", "method": "Plane-wave PAW DFT in our DFT code, with waves that fade out about a cutoff of 510 eV and end at 561, the one k-point (¼, ¼, ¼) and 0.01 eV of Gaussian smearing. The meta-GGA r²SCAN and the screened hybrid HSE06 each relaxed all the atoms, at a fixed lattice. The learned potential PET-MAD, which knows no charge, relaxed 34 starts near this site and proposed 6 forms. Rough neutral single points, and then the relaxed states' orbitals, suggested which charges could be stable with the Fermi level between about -0.2 and 5.6 eV on HSE06's scale below. No charge past ±4 was tried, nor past ±2 in a cell that differs from the clean one only by an O atom or an added H. r²SCAN relaxed the likeliest forms, and some that were built by rule, with the charge +2, +1, 0 or −1. In each charge that it held, it also relaxed any new form among the lowest two that another learned potential found from those forms and 32 or more distortions. That search had two rounds, whose starts and forms are counted together, repeats included. The second had more and other distortions, and handed up to twice as many forms to r²SCAN. HSE06 relaxed the lowest of them and further starts, with the charge +2, +1 or 0. Each charge's lowest state was then solved again, in every functional, with a free spin and a search for lower electronic states. A charge counts only if it stays at the defect. Its periodic images are removed by this study's own solution of Komsa and Pasquarello's model, with a Gaussian charge and a fitted dipole between layers of calculated permittivity, lined up at the far atoms. As a check, HSE06 relaxed each state again in a cell of twice the area, without that search. A layer's band edges are calculated apart, in the same functional on a k-mesh, and lined up by the potential at its inner atoms. They are the bulk material's, and lack a thin layer's confinement, though a monolayer's are those of the lone sheet. A crystal's have r²SCAN's shift from spin–orbit coupling, which nothing else has, and a glass's lie in the tails of its bands. No energy has vibrations or temperature.", "known_errors": "Against 10 measured levels of dangling bonds at Si and SiC under SiO₂, HSE06 was 0.58 eV off on average (28% of the gap). That failed our check, as it did no better between like cases than predicting no change. On Si its +1/0 levels were on average 0.31 eV too low (28%), and its 0/−1 levels 0.13 eV too high (12%). On SiC those of a C adatom over a second-layer C, which may not be the measured centre, were 2.01 eV too high (62%). Against 46 measured levels of main-group defects in bulk crystals, placed in the middle of such stacks' channels, HSE06 gave a value for 43, and was 0.13 eV off on average (7% of the gap). That missed our marks, but beat predicting no change between like cases. Against 24 measured levels of transition metals placed likewise, HSE06 was 0.18 eV off on average (13% of the gap). That passed our check. Against 9 measured levels in insulators, which are less surely assigned, HSE06 gave a value for 7, and was 0.54 eV off on average (8% of the insulator's calculated gap), mostly too low. That missed our marks, but beat predicting no change between like cases. Against 36 measured valence offsets at insulators, HSE06 was 0.73 eV off on average (36% of their size), mostly too low. That missed our marks, but beat predicting no change between like cases. HSE06's isotropic hyperfine couplings were a median of 22% from 9 measured ones. That missed our marks, but beat predicting no change between like cases. This stack's HSE06 barrier for electrons from amorphous HfO₂ into amorphous Al₂O₃, as a mean over its interfaces, is 0.35 eV (126%) under the difference of their measured barriers on Si, and has the opposite sign, so which side's band edge is the higher is probably wrong here. A 4×4 k-mesh moved r²SCAN's formation energies of seven defects by up to 0.03 eV (about 1%) in a stack on Si that is 12 Å wide, and a Si vacancy's by 0.18 eV (about 5%) in one of 11 Å. The search for forms had one round unless the method says two, and it can miss a lower one, above all in a glass. After one round, a harder search put some charge over 0.1 eV lower in r²SCAN in 18 of 70 random defects, by 0.55 eV on average (19% of those formation energies) and up to 1.3. After two, a third round did so in 8 of 50 others, by 0.47 eV on average (23% of those formation energies) and up to 1.0. A state with fewer than two unpaired electrons had our DFT code's light search for lower electronic states, and its standard one lowered none of 180 such states. In 139 defects, VASP's r²SCAN levels on the same structures differed by 0.02 eV on average (0.8% of the first layer's HSE06 gap).", "notes": ["A cell of twice the area moves HSE06's energy of charge +2 by +0.16 eV, so the values aren't converged to better than that.", "No vacancy was annealed. An ionic glass can close up around an ionised one, so charge +2 may reach lower forms, which would raise its levels. In two bulk cells of amorphous IGZO, anneals gained 0.5 to 0.9 eV, though much of that may have been the glass's own ageing.", "In HSE06 the conduction band of amorphous Al₂O₃ reaches into the gap of amorphous HfO₂, to 5.27 eV, so a level or a Fermi level over that lies in that band."], "conventions": "Edges, levels and orbitals count from each functional's own valence edge of amorphous HfO₂, where that layer comes nearest to the defect. A formation energy has the Fermi level there, and exchanges atoms with O₂ molecules. Atoms keep their numbers in the clean stack. The near atoms' places count from the defect's centre, with z across the layers. Each is at its periodic image nearest that, so a bond may cross the cell's edge. An IAO charge is an atom's charge in our DFT code's intrinsic atomic orbitals. A distortion includes any shift of whole layers against each other, which so small a cell can exaggerate.", "the_site_in_the_clean_stack_in_HSE06": {"atoms": [{"atom": "O41", "bonds_angstrom": ["Hf 2.035", "Hf 2.043", "Hf 2.096"], "bond_angles_degrees": [102.7, 102.9, 129.5], "iao_charge": -0.72}], "distances_between_its_neighbours_angstrom": [3.18, 3.23, 3.74]}, "band_edges_eV": {"HSE06": {"amorphous HfO₂": {"valence": 0.0, "conduction": 5.55}, "amorphous Al₂O₃": {"valence": -0.16, "conduction": 5.27}}, "HISS": {"amorphous HfO₂": {"valence": 0.0, "conduction": 6.36}, "amorphous Al₂O₃": {"valence": -0.24, "conduction": 6.27}}, "TASK": {"amorphous HfO₂": {"valence": 0.0, "conduction": 5.32}, "amorphous Al₂O₃": {"valence": -0.11, "conduction": 6.0}}, "r²SCAN": {"amorphous HfO₂": {"valence": 0.0, "conduction": 4.44}, "amorphous Al₂O₃": {"valence": -0.11, "conduction": 4.26}}}, "lowest held charges as the Fermi level rises through the gap of amorphous HfO₂": {"HSE06": ["+2", "0"], "HISS": ["+2", "0"], "TASK": ["+2", "0"], "r²SCAN": ["+2", "0"]}, "charge_transition_levels": [{"charges": "+2/+1", "eV": {"HSE06": 4.18, "HISS": 4.81, "TASK": 3.71, "r²SCAN": 3.3}, "against amorphous HfO₂": {"in the gap": ["HSE06", "HISS", "TASK", "r²SCAN"]}, "in_HSE06": {"both_charges_can_be_the_lowest": false, "mass_weighted_distortion_angstrom_root_u": 12.7, "note": "The two charges differ in their bonds, so the distortion and any relaxation energy include that rebonding, which may have a barrier.", "from the edges of amorphous HfO₂, eV": {"over_valence": 4.18, "under_conduction": 1.38}, "from the edges of amorphous Al₂O₃, eV": {"over_valence": 4.34, "under_conduction": 1.1}, "at the fixed atoms of charge +1": {"vertical_level_eV": 2.3, "relaxation_energy_eV": 1.87}, "eV in a cell of twice the area": 4.05}}, {"charges": "+2/0", "eV": {"HSE06": 4.04, "HISS": 4.64, "TASK": 3.58, "r²SCAN": 3.22}, "against amorphous HfO₂": {"in the gap": ["HSE06", "HISS", "TASK", "r²SCAN"]}, "in_HSE06": {"both_charges_can_be_the_lowest": true, "mass_weighted_distortion_angstrom_root_u": 27.9, "note": "The two charges differ in their bonds, so the distortion and any relaxation energy include that rebonding, which may have a barrier.", "from the edges of amorphous HfO₂, eV": {"over_valence": 4.04, "under_conduction": 1.51}, "from the edges of amorphous Al₂O₃, eV": {"over_valence": 4.2, "under_conduction": 1.23}, "eV in a cell of twice the area": 3.95}}, {"charges": "+1/0", "eV": {"HSE06": 3.91, "HISS": 4.48, "TASK": 3.45, "r²SCAN": 3.14}, "against amorphous HfO₂": {"in the gap": ["HSE06", "HISS", "TASK", "r²SCAN"]}, "in_HSE06": {"both_charges_can_be_the_lowest": false, "mass_weighted_distortion_angstrom_root_u": 22.2, "note": "The two charges differ in their bonds, so the distortion and any relaxation energy include that rebonding, which may have a barrier.", "from the edges of amorphous HfO₂, eV": {"over_valence": 3.91, "under_conduction": 1.65}, "from the edges of amorphous Al₂O₃, eV": {"over_valence": 4.07, "under_conduction": 1.37}, "at the fixed atoms of charge +1": {"vertical_level_eV": 5.08, "relaxation_energy_eV": 1.18}, "at the fixed atoms of charge 0": {"vertical_level_eV": 2.55, "relaxation_energy_eV": 1.36}, "eV in a cell of twice the area": 3.85}}], "U = E(q+1) + E(q−1) − 2E(q), in eV, by q": {"+1": {"HSE06": -0.27, "HISS": -0.33, "TASK": -0.25, "r²SCAN": -0.16}}, "charge_states": [{"charge": "+2", "formation_energy_eV": {"HSE06": -1.95, "HISS": -2.79, "r²SCAN": -0.06}, "in_HSE06": {"net_spin_moment_mu_B": 0, "atoms": [{"atom": "Hf8", "bonds_angstrom": {"O213": 2.024, "O77": 2.052, "O226": 2.057, "O103": 2.105, "O90": 2.117, "O82": 2.178}, "iao_charge": 1.58, "iao_charge_in_the_clean_stack": 1.58}, {"atom": "Hf22", "bonds_angstrom": {"O117": 1.932, "O64": 1.985, "O244": 2.034, "O82": 2.083, "O53": 2.121}, "iao_charge": 1.63, "iao_charge_in_the_clean_stack": 1.63}, {"atom": "Hf4", "bonds_angstrom": {"O77": 1.969, "O246": 2.03, "O250": 2.098, "O53": 2.117, "O114": 2.125, "O54": 2.272}, "iao_charge": 1.51, "iao_charge_in_the_clean_stack": 1.55}, {"atom": "Hf17", "bonds_angstrom": {"O201": 2.033, "O197": 2.072, "O85": 2.112, "O210": 2.117, "O50": 2.168, "O81": 2.335}, "iao_charge": 1.64, "iao_charge_in_the_clean_stack": 1.66}, {"atom": "O93", "bonds_angstrom": {"Hf23": 2.052, "Hf27": 2.147, "Hf12": 2.158}, "bond_angles_degrees": [110.0, 116.6, 130.7], "iao_charge": -0.78, "iao_charge_in_the_clean_stack": -0.78}, {"atom": "Hf28", "bonds_angstrom": {"O222": 1.92, "O58": 2.061, "O57": 2.081, "O79": 2.083, "O89": 2.155, "O184": 2.458}, "iao_charge": 1.58, "iao_charge_in_the_clean_stack": 1.58}, {"atom": "O90", "bonds_angstrom": {"Hf40": 2.081, "Hf8": 2.117, "Hf6": 2.126}, "bond_angles_degrees": [91.7, 109.5, 145.1], "iao_charge": -0.77, "iao_charge_in_the_clean_stack": -0.81}, {"atom": "Hf31", "bonds_angstrom": {"O58": 2.014, "O179": 2.022, "O51": 2.039, "O216": 2.103, "O215": 2.155, "O89": 2.235}, "iao_charge": 1.55, "iao_charge_in_the_clean_stack": 1.54}], "distances_across_the_defect_angstrom": {"Hf8–Hf22": 3.45, "Hf8–Hf4": 3.63, "Hf22–Hf4": 3.87}, "new_bonds_angstrom": {"Hf3–O199": 2.61, "Hf6–O77": 2.5, "Hf8–O90": 2.12, "Hf15–O66": 2.51, "Hf22–O53": 2.12, "Hf36–O184": 2.49}, "broken_bonds_angstrom": {"Hf17–O93": 3.12, "Hf28–O90": 3.1, "Hf31–O99": 3.0, "Hf33–O77": 3.45, "Hf36–O52": 3.02}, "largest_move_of_a_host_atom_angstrom": {"within 5 Å": 1.13, "beyond": 0.44}, "localised_orbitals": [{"eV": 5.36, "spin": "both", "filling": 0.0, "share_on_the_near_atoms": 0.49, "largest_shares": {"Hf22": 0.11, "Hf8": 0.07, "O53": 0.06, "Hf4": 0.05}}], "included_correction_for_periodic_images_eV": 0.15, "near_atoms_angstrom": {"O53": [-1.18, -1.04, 0.02], "Hf22": [-0.47, -0.48, 1.94], "Hf4": [-0.24, -1.03, -1.88], "O77": [-0.79, 0.86, -1.86], "O82": [-0.07, 1.53, 1.6], "Hf8": [-1.05, 2.11, -0.26], "O250": [1.74, -1.42, -1.3], "O64": [-0.01, -2.4, 1.73], "O83": [2.9, -0.1, 1.01], "O103": [-2.69, 1.36, 0.83], "O213": [0.62, 2.9, -1.1], "O234": [2.26, 0.92, -2.09], "O117": [-2.33, -0.76, 2.39], "O54": [-0.03, -3.21, -1.25], "Hf12": [-1.48, -3.22, 0.46], "Hf19": [3.53, -0.5, -0.9], "O246": [-1.89, -1.98, -2.6], "O244": [0.44, -0.28, 3.75], "Hf27": [-3.81, -0.42, 0.82], "O114": [0.49, -0.89, -3.87], "O90": [-1.91, 3.25, -1.82], "O226": [-1.83, 3.8, 0.62], "Hf6": [-0.19, 2.98, -3.05], "O215": [-4.15, 0.07, -1.12], "O93": [-3.51, -2.5, 0.38], "O216": [4.27, 1.44, -0.55], "O57": [-1.54, 1.93, -4.28], "O210": [-2.4, -4.08, 2.23], "O58": [-4.08, 1.17, -3.37], "O179": [-4.45, 3.13, -0.32], "Hf31": [-5.09, 1.89, -1.79], "Hf40": [-3.23, 4.65, -1.01], "O51": [4.39, 2.85, -2.75], "Hf23": [-5.17, -3.26, -0.55], "Hf28": [-3.43, 2.78, -4.48], "O89": [-4.25, 3.74, -2.74], "O50": [-3.71, 5.06, 1.27], "O81": [-3.87, -2.95, 4.35], "O197": [4.97, -3.24, 3.25], "Hf17": [-4.45, -4.44, 2.64], "O85": [5.2, -4.48, 1.03], "O79": [-2.18, 3.96, -5.65], "O222": [-4.37, 1.97, -5.95], "O201": [-4.84, 5.1, 4.0], "O184": [-4.83, 4.72, -5.03]}}, "change of HSE06's formation energy in a cell of twice the area, eV": 0.16, "higher_forms_without_the_electronic_search": {"r²SCAN": [{"eV_higher": 0.33, "net_spin_moment_mu_B": 0, "new_bonds_angstrom": {"Hf3–O199": 2.56, "Hf6–O77": 2.7, "Hf8–O90": 2.14, "Hf22–O83": 2.07, "Hf22–O94": 2.38, "Hf36–O184": 2.5}, "broken_bonds_angstrom": {"Hf27–O192": 3.22, "Hf28–O90": 3.09, "Hf31–O99": 3.04, "Hf33–O77": 3.56, "Hf36–O52": 3.08, "Hf39–O83": 3.12}}]}}, {"charge": "+1", "formation_energy_eV": {"HSE06": 2.23, "HISS": 2.01, "r²SCAN": 3.25}, "in_HSE06": {"net_spin_moment_mu_B": 1, "atoms": [{"atom": "Hf8", "bonds_angstrom": {"O213": 2.01, "O226": 2.085, "O77": 2.092, "O103": 2.093, "O90": 2.206, "O82": 2.313}, "iao_charge": 1.45, "iao_charge_in_the_clean_stack": 1.58}, {"atom": "Hf22", "bonds_angstrom": {"O117": 1.95, "O64": 2.017, "O82": 2.069, "O244": 2.103, "O53": 2.301}, "iao_charge": 1.48, "iao_charge_in_the_clean_stack": 1.63}, {"atom": "Hf4", "bonds_angstrom": {"O77": 1.994, "O246": 2.055, "O250": 2.129, "O114": 2.176, "O54": 2.213, "O53": 2.281}, "iao_charge": 1.41, "iao_charge_in_the_clean_stack": 1.55}], "distances_across_the_defect_angstrom": {"Hf8–Hf22": 3.29, "Hf8–Hf4": 3.4, "Hf22–Hf4": 3.57}, "new_bonds_angstrom": {"Hf8–O90": 2.21, "Hf22–O53": 2.3}, "largest_move_of_a_host_atom_angstrom": {"within 5 Å": 0.54, "beyond": 0.29}, "hirshfeld_spins": {"Hf22": 0.27, "Hf4": 0.24, "Hf8": 0.22, "O53": 0.05}, "hyperfine_couplings_MHz": [{"atom": "Hf22", "isotope": "Hf-177", "isotropic": 125.3, "principal_values": [112.6, 120.1, 143.1]}, {"atom": "Hf4", "isotope": "Hf-177", "isotropic": 68.2, "principal_values": [57.0, 61.1, 86.6]}, {"atom": "Hf8", "isotope": "Hf-177", "isotropic": 62.4, "principal_values": [51.6, 56.9, 78.5]}, {"atom": "O53", "isotope": "O-17", "isotropic": -26.9, "principal_values": [-38.9, -20.9, -20.9]}], "localised_orbitals": [{"eV": 2.76, "spin": "up", "filling": 1.0, "share_on_the_near_atoms": 0.91, "largest_shares": {"Hf22": 0.22, "Hf4": 0.18, "Hf8": 0.17, "O53": 0.08}}, {"eV": 4.8, "spin": "down", "filling": 0.0, "share_on_the_near_atoms": 0.85, "largest_shares": {"Hf22": 0.2, "Hf4": 0.18, "Hf8": 0.17, "O53": 0.06}}], "included_correction_for_periodic_images_eV": 0.02, "near_atoms_angstrom": {"Hf22": [-0.56, -0.44, 1.75], "Hf4": [-0.33, -1.09, -1.75], "O53": [-1.76, -1.34, 0.01], "O82": [-0.18, 1.59, 1.6], "Hf8": [-1.2, 1.93, -0.45], "O77": [-1.56, 0.48, -1.91], "O250": [1.7, -1.45, -1.24], "O64": [-0.01, -2.36, 1.52], "O213": [0.47, 2.59, -1.35], "O103": [-2.7, 1.22, 0.83], "O83": [2.91, -0.14, 1.05], "O234": [2.22, 0.84, -2.06], "O54": [-0.08, -3.23, -1.25], "O117": [-2.35, -0.82, 2.42], "Hf19": [3.48, -0.54, -0.86], "O244": [0.38, -0.28, 3.63], "Hf12": [-1.61, -3.36, 0.52], "O114": [0.47, -0.83, -3.76], "O246": [-1.85, -2.1, -2.7], "O226": [-1.88, 3.66, 0.5], "O90": [-1.98, 3.25, -2.03]}}, "change of HSE06's formation energy in a cell of twice the area, eV": 0.03, "higher_forms_without_the_electronic_search": {"r²SCAN": [{"eV_higher": 0.24, "net_spin_moment_mu_B": 1, "new_bonds_angstrom": {"Hf8–O90": 2.3, "Hf12–O117": 2.39, "Hf22–O83": 1.99, "Hf22–O94": 2.42}, "broken_bonds_angstrom": {"Hf22–O117": 3.1, "Hf28–O90": 2.87, "Hf39–O83": 3.05}}]}}, {"charge": "0", "formation_energy_eV": {"HSE06": 6.13, "HISS": 6.49, "r²SCAN": 6.39}, "in_HSE06": {"net_spin_moment_mu_B": 0, "atoms": [{"atom": "Hf8", "bonds_angstrom": {"O213": 2.04, "O77": 2.058, "O103": 2.078, "O82": 2.151, "O226": 2.178}, "iao_charge": 1.32, "iao_charge_in_the_clean_stack": 1.58}, {"atom": "Hf22", "bonds_angstrom": {"O83": 1.98, "O64": 2.009, "O82": 2.063, "O244": 2.102, "O94": 2.484}, "iao_charge": 1.33, "iao_charge_in_the_clean_stack": 1.63}, {"atom": "Hf4", "bonds_angstrom": {"O77": 2.038, "O246": 2.095, "O250": 2.121, "O54": 2.158, "O114": 2.206, "O53": 2.337}, "iao_charge": 1.34, "iao_charge_in_the_clean_stack": 1.55}, {"atom": "O117", "bonds_angstrom": {"Al148": 1.795, "Hf27": 2.111, "Hf12": 2.223}, "bond_angles_degrees": [92.4, 103.0, 137.6], "iao_charge": -0.86, "iao_charge_in_the_clean_stack": -0.79}, {"atom": "Hf39", "bonds_angstrom": {"O197": 1.99, "O192": 2.015, "O74": 2.025, "O94": 2.086, "O110": 2.137, "O178": 2.324}, "iao_charge": 1.56, "iao_charge_in_the_clean_stack": 1.58}, {"atom": "O83", "bonds_angstrom": {"Hf22": 1.98, "Hf19": 2.143, "Hf13": 2.15}, "bond_angles_degrees": [104.9, 125.1, 128.7], "iao_charge": -0.76, "iao_charge_in_the_clean_stack": -0.77}], "distances_across_the_defect_angstrom": {"Hf8–Hf22": 3.17, "Hf8–Hf4": 3.2, "Hf22–Hf4": 3.58}, "new_bonds_angstrom": {"Hf12–O117": 2.22, "Hf22–O83": 1.98, "Hf22–O94": 2.48, "Hf33–O53": 2.68}, "broken_bonds_angstrom": {"Hf22–O117": 3.23, "Hf39–O83": 3.0}, "largest_move_of_a_host_atom_angstrom": {"within 5 Å": 1.12, "beyond": 0.23}, "localised_orbitals": [{"eV": 2.96, "spin": "both", "filling": 1.0, "share_on_the_near_atoms": 0.91, "largest_shares": {"Hf8": 0.26, "Hf22": 0.24, "Hf4": 0.17, "O82": 0.05}}], "included_correction_for_periodic_images_eV": 0.0, "near_atoms_angstrom": {"Hf22": [0.66, -0.4, 1.6], "Hf8": [-1.08, 1.54, -0.2], "Hf4": [-0.36, -1.16, -1.75], "O82": [-0.13, 1.5, 1.73], "O77": [-1.62, 0.44, -1.85], "O250": [1.67, -1.51, -1.22], "O83": [2.45, 0.11, 0.9], "O64": [0.04, -2.28, 1.29], "O53": [-2.27, -1.61, -0.48], "O213": [0.25, 2.59, -1.34], "O234": [2.11, 0.81, -2.06], "O103": [-2.77, 1.06, 0.92], "O117": [-2.34, -1.49, 2.08], "O54": [-0.1, -3.26, -1.31], "Hf19": [3.41, -0.54, -0.9], "Hf12": [-1.78, -3.18, 0.75], "O244": [0.58, -0.19, 3.69], "O114": [0.47, -0.78, -3.76], "Hf27": [-3.73, -0.73, 0.69], "O226": [-1.82, 3.47, 0.5], "O94": [2.24, -1.96, 2.71], "O246": [-1.81, -2.11, -2.92], "Hf13": [3.62, 1.77, 1.59], "O192": [4.72, -1.57, 0.48], "Al148": [-3.18, -1.26, 3.65], "O74": [4.1, 0.25, 3.0], "Hf39": [4.29, -1.69, 2.44], "O110": [-4.72, -0.93, 2.62], "O178": [3.87, -1.61, 4.73], "O197": [5.0, -3.34, 3.29]}}, "change of HSE06's formation energy in a cell of twice the area, eV": -0.02, "higher_forms_without_the_electronic_search": {"HSE06": [{"eV_higher": 0.08, "net_spin_moment_mu_B": 0, "new_bonds_angstrom": {"Hf22–O53": 2.43}}], "r²SCAN": [{"eV_higher": 0.09, "net_spin_moment_mu_B": 0, "new_bonds_angstrom": {"Hf22–O53": 2.43}}]}}], "to_add_to_HSE06's_formation_energies_eV": {"with O from amorphous HfO₂ that is in equilibrium with the element Hf": -5.2}, "charges_tried_and_not_held": {"r²SCAN": {"−1": "an electron lay in the stack's own empty states, wholly or in part"}}, "agreement_of_the_functionals": {"formation_energies_of_one_sign": "3 of 3"}, "run_times": ["r²SCAN relaxation in our DFT code, 16 runs (249 to 250 atoms): 68 to 1,240 s each on 16 vCPUs (AMD EPYC, Intel Xeon).", "search of the defect's forms with the learned potential PET-MAD, 2 runs (249 atoms): 314 to 441 s each on 16 vCPUs (AMD EPYC).", "r²SCAN single point with a search for lower states in our DFT code, 4 runs (249 to 250 atoms): 217 to 955 s each on 16 vCPUs (AMD EPYC, AMD EPYC 9755, Intel Xeon).", "r²SCAN rough single points on the proposed forms in our DFT code, 2 runs (249 atoms): 136 to 141 s each on 16 vCPUs (AMD EPYC).", "relaxations with a learned potential, and not DFT, 6 runs (249 atoms): 10 to 13 s each on one shared H100.", "HSE06 relaxation in our DFT code, 4 runs (249 to 250 atoms): 497 to 1,586 s each on 16 vCPUs (AMD EPYC, Intel Xeon, Intel Xeon 6975P-C).", "HSE06 single point with a search for lower states in our DFT code (250 atoms): 50 s on one H200.", "HSE06 relaxation in our DFT code (249 atoms): 1,833 s on 32 vCPUs (AMD EPYC 9755).", "HSE06 single point with a search for lower states in our DFT code, 3 runs (249 atoms): 46 to 49 s each on one H100.", "HISS single point with a search for lower states in our DFT code, 3 runs (249 atoms): 1,138 to 1,901 s each on 32 vCPUs (AMD EPYC, Intel Xeon).", "HISS single point with a search for lower states in our DFT code (250 atoms): 88 s on one H200.", "TASK single point with a search for lower states in our DFT code, 4 runs (249 to 250 atoms): 205 to 458 s each on 16 vCPUs (AMD EPYC).", "HSE06 single point with a search for lower states in our DFT code, 4 runs (249 atoms): 1,085 to 2,289 s each on 32 vCPUs (AMD EPYC, Intel Xeon).", "HSE06 relaxation in our DFT code (500 atoms): 27 s on one H200.", "HSE06 relaxation in our DFT code, 3 runs (499 atoms): 63 to 125 s each on one H100."]}